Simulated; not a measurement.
{"material": "amorphous LaAlO₃", "defect": "holes trapped by the film itself, singly and as a closed-shell pair", "method": "These results are calculated by density functional theory, in the hybrid HSE06 unless a key names another functional. The film is modelled by 6 periodic cells, with no surface, which were chosen from 8 for a low energy and a wide gap. First the learned potential PET-MAD-S 1.6 quenched them from the melt at about 60 K/ps, with springs to keep hot anions from pairing. r²SCAN then aged each by keeping whichever of over 100 local disturbances lowered it, and r²SCAN+rVV10 relaxed it to zero stress. Plain r²SCAN then relaxed its atoms once more. Each site is one cell, with the deepest trap that was found in it at each charge. A pair can lie elsewhere than a single carrier, or switch several bonds, so U needn't be one trap's. Our plane-wave PAW DFT code relaxed each charge at fixed volume and spin, first in r²SCAN (500 eV) from distorted starts and from the neighbouring charges' structures, and then in HSE06 (450 eV) from the best of those, at the k-point (¼, ¼, ¼), with Γ too for the band edges. Spin–orbit coupling and zero-point motion are left out. Charged cells have Kumagai and Oba's correction, and vertical levels that of Gake et al., both in our own code, with the film's dielectric constants from perturbation theory in r²SCAN, at Γ in one to three of its cells.", "known_error": "In our tests, mostly on vacancies, H and main-group guests in oxides and nitrides, a site's thermodynamic level in HSE06 moved by 0.05 eV in VASP at the same structures (root mean square), by 0.2 in a cell four times as large, and by 0.2 with 60% more starts, which moved a mean of six sites by 0.1. Most hardly moved, and a few by 1 eV or more. Those starts moved HSE06's vertical levels by 0.4 eV, and formation energies in both HSE06 and r²SCAN by 0.2, apart from two sites in Si₃N₄. Where we compared them, HSE06's gaps of such cells lay from about 1.5 eV under measured ones (SiO₂ and AlN) to about 1 over (Nb₂O₅), so whether a level near an edge is in a real film's gap isn't settled.", "check_against_measurements": "In HSE06, eleven vertical levels in amorphous oxides were 0.9 eV from measured absorption, photoemission and detrapping energies (root mean square), which misses our bar of 0.6, though an absorption also has the attraction that these leave out. The error in a change was 1.2 eV, against 2.1 for predicting none. HSE06's thermodynamic levels in two silicate glasses failed against redox potentials in melts: under 80% of pairs were in order, and changes were worse than predicting none. A melt compensates each charge and these cells don't, and the errors follow the defect's charge, by about 1 eV for each unit.", "definitions": "A level is the Fermi level at which two relaxed charges are equal in energy, whatever barrier lies between them. A vertical level keeps the atoms of its first charge, and has no attraction between electron and hole. Each method's edges are its own highest filled and lowest empty levels of the same cell with nothing added. They can be tail states, and they and the film's own traps can lie on the miscoordinated atoms that a fast quench leaves. U is the level at which a charge gains an electron less that at which it loses one. A carrier counts as spread if under about half of it lies in a sphere of 15 atoms' volume. So small a cell can't hold a shallow, hydrogen-like state. A state with no unpaired electron is spin-restricted. Each method has its own state of each charge, which is the lowest that it found, except that one with a spread carrier has to be 0.7 eV lower to count. Charges that weren't tried can be lower, as the film itself can trap further carriers. A bond is any contact within 0.45 Å of the covalent radii's sum that no third atom bridges at over 80°. An atom's spin or share is that in its Voronoi cell.", "charges_tried": ["+2", "+1", "0"], "site": "4 of 6", "the_host_cells_atoms_by_number_of_bonds_in_r2scan": {"Al": {"4": 18, "5": 3}, "La": {"5": 1, "6": 6, "7": 10, "8": 4}, "O": {"3": 24, "4": 37, "5": 2}}, "structure_before_relaxing_made_from_the_r2scan_host": {"lattice_angstrom": [[11.902, 0.351, 0.035], [0.346, 11.219, -0.423], [0.026, -0.409, 11.36]], "positions_angstrom": {"Al1": [9.3, 8.89, 8.03], "Al2": [11.75, 7.16, 7.25], "Al3": [11.86, 4.49, 6.2], "Al4": [4.35, 1.67, 6.8], "Al5": [8.43, 8.56, 0.82], "Al6": [2.98, 4.96, 9.39], "Al7": [7.0, 9.37, 9.69], "Al8": [3.85, 4.18, 2.3], "Al9": [6.9, 2.57, 5.66], "Al10": [3.5, 7.81, 3.26], "Al11": [11.81, 8.93, 9.89], "Al12": [4.44, 10.61, 8.64], "Al13": [4.52, 2.49, 10.44], "Al14": [7.47, 3.2, 0.11], "Al15": [6.92, 3.77, 2.6], "Al16": [9.24, 3.97, 4.76], "Al17": [11.14, 1.96, 3.05], "Al18": [2.06, 10.48, 10.51], "Al19": [3.44, 1.39, 0.8], "Al20": [4.9, 1.44, 3.65], "Al21": [9.99, 2.93, 9.36], "La22": [5.13, 9.78, 1.43], "La23": [1.77, 1.89, 4.65], "La24": [2.36, 7.33, 0.39], "La25": [8.06, 5.72, 7.54], "La26": [3.8, 4.68, 5.91], "La27": [9.76, 8.42, 4.97], "La28": [6.03, 10.13, 5.41], "La29": [9.62, 0.05, 11.1], "La30": [11.67, 9.86, 2.2], "La31": [1.97, 9.15, 6.77], "La32": [8.18, 0.57, 3.15], "La33": [9.5, 5.98, 2.02], "La34": [11.05, 5.88, 10.09], "La35": [6.25, 5.96, 11.46], "La36": [5.01, 7.25, 8.21], "La37": [10.38, 0.74, 6.16], "La38": [7.34, 1.38, 8.5], "La39": [1.22, 1.65, 8.37], "La40": [0.93, 6.02, 3.69], "La41": [6.2, 6.78, 4.0], "La42": [1.05, 3.59, 0.58], "O43": [6.67, 6.02, 9.24], "O44": [5.27, 9.36, 9.53], "O45": [6.36, 11.12, 3.05], "O46": [8.87, 2.27, 10.58], "O47": [7.46, 8.31, 5.11], "O48": [4.96, 0.54, 7.99], "O49": [7.23, 2.28, 1.58], "O50": [0.37, 2.91, 2.79], "O51": [3.19, 5.73, 7.82], "O52": [6.2, 2.88, 10.28], "O53": [7.64, 4.69, 0.99], "O54": [12.26, 10.57, 10.26], "O55": [4.11, 6.01, 10.33], "O56": [9.74, 10.0, 6.77], "O57": [2.66, 10.66, 8.82], "O58": [8.08, 4.72, 3.63], "O59": [3.86, 3.14, 0.79], "O60": [9.28, 10.05, 1.13], "O61": [11.23, 5.34, 0.81], "O62": [9.39, 4.5, 8.97], "O63": [1.52, 5.15, 10.35], "O64": [2.8, 2.41, 6.84], "O65": [12.05, 8.43, -0.02], "O66": [2.43, 5.17, 1.93], "O67": [9.97, 7.36, 7.38], "O68": [11.64, 3.03, 9.91], "O69": [3.3, 3.22, 9.47], "O70": [9.7, 1.56, 8.29], "O71": [3.51, 6.43, 4.32], "O72": [8.2, 3.64, 6.13], "O73": [6.38, 2.58, 3.97], "O74": [10.9, 7.7, 3.02], "O75": [7.8, 10.93, 9.62], "O76": [3.91, 0.74, 2.31], "O77": [11.94, 5.48, 7.62], "O78": [9.17, 7.18, 0.04], "O79": [2.93, 9.75, 0.13], "O80": [1.45, 4.36, 5.23], "O81": [5.48, 4.82, 2.44], "O82": [4.25, 0.88, 5.23], "O83": [11.83, 2.78, 6.47], "O84": [4.68, 8.94, 3.89], "O85": [0.63, 7.84, 8.44], "O86": [10.08, 10.42, 3.91], "O87": [5.85, 6.05, 6.28], "O88": [10.1, 9.11, 9.56], "O89": [4.31, 0.71, 10.6], "O90": [1.86, 8.15, 2.77], "O91": [4.45, 7.54, 1.73], "O92": [7.6, 8.51, 8.27], "O93": [3.75, 3.02, 3.64], "O94": [6.97, 8.97, -0.08], "O95": [0.71, -0.14, 6.87], "O96": [4.27, 9.36, 7.08], "O97": [5.56, 2.94, 6.74], "O98": [7.63, 7.64, 2.16], "O99": [1.78, 1.26, 0.33], "O100": [10.35, 1.06, 1.81], "O101": [12.06, 0.73, 3.94], "O102": [12.3, 7.82, 5.73], "O103": [7.41, 0.93, 6.06], "O104": [10.54, 5.09, 5.1], "O105": [9.74, 2.4, 4.11]}}, "gap_in_hse06_ev": 5.37, "gap_in_r2scan_ev": 4.31, "levels": [{"charges": "+2/+1", "above_valence_edge_in_hse06_ev": 1.61, "below_conduction_edge_in_hse06_ev": 3.76, "above_valence_edge_in_r2scan_ev": 0.63}, {"charges": "+1/0", "above_valence_edge_in_hse06_ev": 0.88, "below_conduction_edge_in_hse06_ev": 4.49, "above_valence_edge_in_r2scan_ev": 0.17}, {"charges": "+2/0", "above_valence_edge_in_hse06_ev": 1.25, "below_conduction_edge_in_hse06_ev": 4.13, "above_valence_edge_in_r2scan_ev": 0.4}], "vertical_levels": [{"from_charge": "+1", "to_charge": "0", "above_valence_edge_in_hse06_ev": 2.54, "below_conduction_edge_in_hse06_ev": 2.83}], "u_by_charge_in_hse06_ev": {"+1": -0.73}, "gained_by_the_glass_itself_in_hse06_ev": 0.02, "gained_by_the_glass_itself_in_r2scan_ev": 0.02, "states_in_hse06": [{"charge": "+2", "unpaired_electrons": 0, "carriers": "bound", "lowest_of_the_charges_tried_at_fermi_levels": "below 1.25 eV", "correction_included_in_hse06_ev": 0.38, "new_bonds_between_anions": ["O43–O87 at 1.46 Å"], "trapped_pairs": [{"what": "two holes, in a new bond", "mainly_on": [{"atom": "O43", "bonds": "O at 1.46, La at 2.34, La at 2.38 Å"}, {"atom": "O87", "bonds": "O at 1.46, La at 2.51, La at 2.54, La at 2.65 Å"}]}], "other_minima": [{"uncorrected_energy_over_this_in_hse06_ev": 0.51, "unpaired_electrons": 0}], "unpaired_electrons_tried_in_either_method": [0], "starts": {"HSE06": 2, "r²SCAN": 16}, "largest_force_ev_per_angstrom": 0.039, "relaxed_positions_of_atoms_that_moved_over_0.15_angstrom": {"Al1": [9.14, 8.88, 8.21], "Al7": [6.94, 9.2, 9.78], "Al10": [3.58, 7.59, 3.21], "Al12": [4.55, 10.96, 8.89], "Al13": [4.53, 2.76, 10.49], "La25": [8.39, 5.61, 7.43], "La27": [9.68, 8.53, 5.07], "La28": [5.87, 10.05, 5.29], "La35": [6.14, 5.81, 11.67], "La36": [4.97, 7.39, 8.16], "La37": [10.51, 0.83, 6.07], "La38": [7.65, 0.88, 8.23], "O43": [6.09, 5.33, 7.73], "O44": [5.29, 9.47, 9.38], "O46": [8.75, 2.11, 10.42], "O48": [4.97, 0.43, 7.87], "O51": [3.13, 5.9, 7.8], "O52": [6.14, 3.37, 10.5], "O53": [7.81, 4.65, 1.02], "O55": [4.25, 6.06, 10.24], "O56": [9.21, 10.17, 7.01], "O57": [2.8, 10.75, 8.82], "O59": [3.78, 3.28, 0.81], "O60": [9.12, 10.01, 1.2], "O61": [11.41, 5.56, 0.97], "O62": [9.3, 4.57, 9.14], "O67": [9.96, 7.52, 7.35], "O68": [11.57, 3.14, 9.99], "O70": [9.85, 1.72, 8.15], "O71": [3.82, 6.2, 4.23], "O74": [10.81, 7.75, 3.15], "O75": [7.9, 10.62, 9.57], "O77": [11.75, 5.51, 7.62], "O81": [5.55, 4.8, 2.31], "O84": [4.74, 8.8, 3.71], "O87": [6.0, 5.92, 6.4], "O89": [4.48, 0.95, 10.62], "O91": [4.45, 7.38, 1.63], "O92": [7.57, 8.06, 8.57], "O94": [6.79, 8.83, -0.01], "O96": [4.21, 8.91, 6.64], "O97": [5.46, 2.89, 6.54], "O98": [7.55, 7.51, 2.18], "O100": [10.4, 0.89, 1.86], "O103": [7.43, 0.92, 5.87]}}, {"charge": "+1", "unpaired_electrons": 1, "carriers": "bound", "correction_included_in_hse06_ev": 0.1, "atoms_with_most_spin": [{"atom": "O43", "spin": 0.85, "bonds": "La at 2.38, La at 2.44, La at 2.45 Å"}, {"atom": "O92", "spin": 0.12, "bonds": "Al at 1.77, Al at 1.79, La at 2.81, La at 2.86 Å"}], "other_minima": [{"uncorrected_energy_over_this_in_hse06_ev": 0.18, "unpaired_electrons": 1}, {"uncorrected_energy_over_this_in_hse06_ev": 0.27, "unpaired_electrons": 1}], "unpaired_electrons_tried_in_either_method": [1], "starts": {"HSE06": 6, "r²SCAN": 8}, "largest_force_ev_per_angstrom": 0.029, "relaxed_positions_of_atoms_that_moved_over_0.15_angstrom": {"Al12": [4.5, 10.85, 8.91], "La25": [8.18, 5.67, 7.44], "La35": [6.17, 5.97, 11.65], "O43": [6.78, 6.16, 9.29], "O44": [5.3, 9.38, 9.32], "O71": [3.64, 6.33, 4.25], "O75": [7.85, 10.79, 9.51], "O84": [4.73, 8.89, 3.74], "O89": [4.4, 0.77, 10.71], "O92": [7.64, 8.25, 8.4], "O96": [4.21, 8.97, 6.66]}}, {"charge": "0", "unpaired_electrons": 0, "lowest_of_the_charges_tried_at_fermi_levels": "above 1.25 eV", "unpaired_electrons_tried_in_either_method": [0], "starts": {"HSE06": 2, "r²SCAN": 4}, "largest_force_ev_per_angstrom": 0.033, "relaxed_positions_of_atoms_that_moved_over_0.15_angstrom": {"Al12": [4.49, 10.85, 8.91], "O44": [5.29, 9.4, 9.33], "O71": [3.6, 6.34, 4.23], "O84": [4.73, 8.89, 3.75], "O96": [4.19, 9.0, 6.69]}}]}